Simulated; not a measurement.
{"formula": "CuScS2", "space_group": "P3m1", "property": "refractive index and optical absorption", "method": {"name": "r²SCAN by independent particles, moved to HSE06's gap, without excitons, local fields, phonons or spin–orbit coupling", "program": "dft", "known_error": "In our tests on 54 crystals with direct gaps over 1.2 eV, it missed the refractive index measured below the gap by 3% on average, while Abbe numbers were about a quarter too high, and absorption near the edge was often only half the measured."}, "notes": ["The onsets share the error of HSE06's gap. In our tests on 80 compounds of Cu or Ag, HSE06 missed the measured gap by 0.35 eV on average, and was usually too narrow.", "The remaining notes are on the crystal's structure and ground state.", "r²SCAN puts Cu's and Ag's filled d levels too high, so such a compound's gap is typically 0.6 to 1.1 eV too narrow, and can close."], "caution": "Some of these results are doubtful; see the notes after them.", "structure": {"cell": {"a": 3.734, "c": 5.998}, "sites": [["Cu", "1a", 0, 0, 0], ["Sc", "1b", "1/3", "2/3", 0.3988], ["S", "1a", 0, 0, 0.6232], ["S", "1c", "2/3", "1/3", 0.1401]], "relaxed_in": "r²SCAN", "starting_structure": "a measured one from the Crystallography Open Database"}, "values": {"refractive_index_at_long_wavelengths": 2.84, "electronic_permittivity": 8.08, "refractive_index_at_589_nm": 3.21, "refractive_index_at_589_nm_by_polarisation": {"across c": 3.19, "along c": 3.26}, "birefringence_at_long_wavelengths": 0.042, "birefringence_at_589_nm": 0.077, "abbe_number": null, "onset_of_direct_absorption_at_1_per_μm_eV": 2.68, "onset_above_band_gap_eV": 0.79, "onset_of_direct_absorption_at_10_per_μm_eV": 2.77, "direct_absorption_at_589_nm_per_μm": 0, "efficiency_of_an_ideal_solar_cell_0.5_μm_thick_by_direct_absorption_percent": 5.9}, "ground_state": {"method": "r²SCAN", "program": "dft", "energy_above_hull_meV_per_atom": 0, "magnetic_order": "none"}, "notes_on_the_results": {"notes": ["Every transition is moved up by 0.94 eV, which makes the least direct gap 2.68 eV, as in HSE06. The band gap in HSE06 is 1.89 eV, and without phonons nothing is absorbed between the two.", "The transition across r²SCAN's least direct gap, at Γ, is allowed: its Kane energy 2|p|²/m is 1.4 eV, as a mean over polarisations (2.2 across c and 0.01 along c). Several states lie at each end, and the Kane energy is summed over those at one end.", "The polarisations' onsets lie close together: their spread, from where one reaches 1 per μm to where all do, is 0.03 eV.", "Up to 10 eV, the mean ε₂, smoothed, has peaks of 12 at 3.1 eV, 12 at 4.6 eV, 6.5 at 6.9 eV and 5.9 at 8.5 eV.", "The mean index rises by 0.5087 from 656 to 486 nm, for an Abbe number of 4.4, which doesn't count, since the crystal absorbs at or near those wavelengths.", "Sunlight (AM1.5G) offers 17.3 mA/cm² above the band gap of 1.89 eV, of which a film 500 nm thick on a mirror, with no reflection at its front, absorbs 4.2. With only the radiative loss of a perfect absorber with that gap, a film's efficiency would be 5.9%. That counts only direct absorption. With so indirect a gap a real film also absorbs with a phonon's help, as silicon does, and could be far more efficient."]}, "run_times": {"this_property": ["HSE06 single point with band energies (4 atoms, 243 k-points, bands at 2 k-points): 40 s on 16 vCPUs (AMD EPYC).", "r²SCAN single point with independent-particle optics, 2 runs (4 atoms, 288 k-points): 4 s (1 k-point for the optics, 12 empty bands) and 23 s (21 empty bands) on 4 vCPUs (AMD EPYC).", "Together these used 12 vCPU-minutes."]}}